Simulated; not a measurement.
{"formula": "BaAg2GeF8", "space_group": "P2/m", "property": "large polarons", "method": {"name": "r²SCAN, by Fröhlich's model and Feynman's solution of it, from the band masses, the Born charges and the vibrations at Γ", "program": "dft", "known_error": "In our tests on six simple semiconductors and halides, the electrons' coupling lay within 20% of the value that follows from measurements in five (listed by Devreese, arXiv:cond-mat/0004497) and was half of it in CuCl (whose measured phonon we took from memory), and holes, edges of d or f bands and compounds of Pb, Bi or Po weren't tested."}, "notes": ["Masses are in electron masses, at the polar phonons' energy from each band edge, and α is the Fröhlich coupling. The model leaves out short-range forces, which can trap a carrier whatever its α.", "The remaining notes are on the crystal's structure and ground state.", "r²SCAN puts Cu's and Ag's filled d levels too high, so such a compound's gap is typically 1 to 2 eV too narrow, and can close."], "caution": "Some of these results are doubtful; see the notes after them.", "structure": {"cell": {"a": 4.515, "b": 7.546, "c": 5.459, "beta": 98.75}, "sites": [["Ag", "2i", 0, 0.2561, 0], ["Ba", "1g", 0.5, 0, 0.5], ["Ge", "1h", 0.5, 0.5, 0.5], ["F", "2m", 0.0435, 0, 0.7584], ["F", "2n", 0.1518, 0.5, 0.2909], ["F", "4o", 0.375, 0.3253, 0.6883]], "relaxed_in": "r²SCAN", "starting_structure": "a calculated one from the Alexandria database"}, "values": {"electron_frohlich_coupling": 4.56, "electron_polaron_binding_meV": 155, "electron_polaron_mass_m_e": 1.7, "hole_frohlich_coupling": 17.4, "hole_polaron_binding_meV": null, "hole_polaron_mass_m_e": null, "mean_longitudinal_polar_phonon_meV": 32}, "ground_state": {"method": "r²SCAN", "program": "dft", "energy_above_hull_meV_per_atom": 87, "magnetic_order": "none"}, "notes_on_the_results": {"notes": ["ε∞ is 2.46 and ε₀ is 8.24, and 1/ε∞ − 1/ε₀, as a mean over directions, is 0.281. The longitudinal polar modes that screen most lie between 9 and 77 meV. One mean stands for them only roughly.", "Electrons, at Γ: the conductivity mass is 0.54, and α uses ⟨√m⟩² = 0.54. Summed over the polar modes, α is 4.56, and with a mean phonon of 32 meV the length √(ħ/2mω) is 14.9 Å. The polaron is bound by 155 meV, and its mass is 1.7.", "Holes, at Γ: the conductivity mass is 5.5, and α uses ⟨√m⟩² = 7.4. Summed over the polar modes, α is 17.38, and with a mean phonon of 31 meV the length √(ħ/2mω) is 4.1 Å. The polaron is bound by 1080 meV, and its mass is 24000. With the band's anisotropy, the coupling is taken to add to the polaron's mass as α = 22.07 would in a round band. By direction and band, the masses run from about 2.5 to 21 or more, so one mass stands for them only roughly. The polaron's binding and mass count as no value, since so strongly coupled a carrier may well trap itself and hop, which a large polaron's model doesn't describe."]}, "run_times": {"this_property": ["r²SCAN DFPT Γ-point phonons, permittivity and Born charges with their ground state (12 atoms, 84 k-points, further k-points of its own for the field's response): 44 s on 16 vCPUs (AMD EPYC).", "r²SCAN single point with band energies (12 atoms, 48 k-points, bands at 105 k-points): 10 s on 16 vCPUs (Intel Xeon).", "Together these used 14 vCPU-minutes."]}}